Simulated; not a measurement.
{"formula": "LiLaNpO5", "space_group": "C2/c", "property": "band gap", "method": {"name": "HSE06, without phonons or spin–orbit coupling", "program": "dft", "known_error": "We have no test on such magnets, and in our tests on four magnetic dioxides of actinides HSE06 missed the measured gap by 0.3 eV on average."}, "notes": ["Spin–orbit coupling, which is left out, splits a partly filled f shell, and may change this gap markedly.", "Coordinates of k are in the reciprocal axes of the conventional cell.", "The remaining notes are on the crystal's structure and ground state.", "A partly filled 5f shell has several states in r²SCAN, and a calculation can end in one that is up to 0.1 eV per atom above the lowest, with another gap and another ranking of the magnetic orders.", "The ground state's moments on neptunium are the spins alone, without the orbital moments that spin–orbit coupling brings. The real moments on neptunium, and their order, may be quite different, or they may vanish.", "r²SCAN puts the filled 5f levels of neptunium too high and the empty ones too low, so the real gap may be much wider than r²SCAN's, as it was by 1.5 to 2 eV in our tests of three dioxides.", "r²SCAN can choose the wrong magnetic order, or give one to a crystal that really has none."], "structure": {"cell": {"a": 6.857, "b": 9.507, "c": 8.07, "beta": 116.94}, "sites": [["Li", "4e", 0, 0.0631, 0.25], ["La", "4e", 0, 0.4165, 0.25], ["Np", "4c", 0.25, 0.25, 0], ["O", "4e", 0, 0.6646, 0.25], ["O", "8f", 0.027, 0.2057, 0.0845], ["O", "8f", 0.2431, 0.4485, 0.0975]], "relaxed_in": "r²SCAN", "starting_structure": "a calculated one from the Alexandria database"}, "values": {"band_gap_eV": 3.8, "gap_type": "indirect", "valence_top_at": "zone-boundary point k = (0, 1, 0)", "conduction_bottom_at": "zone-boundary point k = (0.5, 0.5, −0.5)", "least_direct_gap_eV": 3.85, "least_direct_gap_at": "zone-boundary point k = (0, 1, 0)", "band_gap_with_spin_orbit_eV": null}, "ground_state": {"method": "r²SCAN", "program": "dft", "energy_above_hull_meV_per_atom": 39, "band_gap_eV": 1.94, "band_gap_with_spin_orbit_eV": 1.6, "magnetic_order": "antiferromagnetic"}, "notes_on_the_results": {"notes": ["HSE06 with spin–orbit coupling isn't set up here for magnets. The change that the coupling makes in r²SCAN would leave a gap of 3.46 eV, but what it does to this partly filled shell there needn't hold in HSE06."]}, "run_times": {"this_property": ["HSE06 single point with band energies, 2 runs (16 atoms, 30 k-points, spin-polarised): 7.4 min (bands at 9 k-points) and 11 min (bands at 6 k-points) on 16 vCPUs (Intel Xeon).", "PBEsol+U single point, 2 runs (16 atoms, 12 k-points, spin-polarised): 16 to 23 s each on 4 vCPUs (Intel Xeon).", "PBEsol+U search for the lowest filling of the orbitals (16 atoms, 12 k-points, spin-polarised, light settings): 41 s on 4 vCPUs (Intel Xeon).", "Together these used 5.1 vCPU-hours."]}}